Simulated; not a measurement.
{"formula": "Ca5InGa4", "space_group": "P4/mmm", "property": "electric field gradients and quadrupole couplings", "method": {"name": "r²SCAN", "program": "dft", "known_error": "In our tests on 74 crystals, 83 quadrupole couplings of various elements lay typically 10% from the measured ones, and within 25% four times in five, though small ones can be far off."}, "notes": ["Spin–orbit coupling is left out, which can move the gradients at and beside In. In our tests it moved some heavy elements' by next to nothing, and Bi's in Bi₂Se₃ by over half."], "caution": "Some of these results are doubtful; see the notes after them.", "structure": {"cell": {"a": 3.676, "c": 18.559}, "sites": [["Ca", "1a", 0, 0, 0], ["Ca", "2g", 0, 0, 0.1954], ["Ca", "2g", 0, 0, 0.3893], ["In", "1d", 0.5, 0.5, 0.5], ["Ga", "2h", 0.5, 0.5, 0.0986], ["Ga", "2h", 0.5, 0.5, 0.2919]], "relaxed_in": "r²SCAN", "starting_structure": "a calculated one from the Alexandria database"}, "values": {"sites": null}, "ground_state": {"method": "r²SCAN", "program": "dft", "energy_above_hull_meV_per_atom": 48, "magnetic_order": "none"}, "notes_on_the_results": {"notes": ["The gradients are for atoms at rest. Vzz is the tensor's principal value of largest size, in 10²¹ V/m², and η its asymmetry. C_Q is the size of eQVzz/h, for ⁶⁹Ga, which has spin 3/2 and Q = +171 mb (Stone, IAEA, INDC(NDS)-0833, 2021). A site's number counts its element's sites in the structure's order. None is given as a value, since a gradient at Ga didn't settle.", "The gradient at Ga1 didn't settle, since its Vzz of about +0.12 changes by 0.05 on a coarser mesh of k-points.", "At Ga2, Vzz = +0.30 along c and η = 0, so ⁶⁹Ga has C_Q = 1.24 MHz and its NQR line at 0.622 MHz.", "By Löwdin's projections, Ga2's p orbital along the axis of Vzz holds 0.77 electrons, and the two across it 0.78 each on average. These counts move charge from anions to cations, so they compare only between sites with like neighbours, and to about 0.03 electron. In our tests an imbalance of under 0.2 electron followed the gradient poorly.", "Vzz at other sites: Ca1 −0.02, Ca2 +0.20, Ca3 −0.01, In −2.80. Vzz at Ca1 is unsure, since it changes much with the k-points.", "At another element's site that isn't called unsure, a coarser mesh of k-points may change the gradient by up to a quarter, or by 0.04 × 10²¹ V/m² where it is small."]}, "run_times": {"this_property": ["r²SCAN single point with electric field gradients, 2 runs (10 atoms): 9 s (864 k-points) and 18 s (1,536 k-points) on 16 vCPUs (AMD EPYC).", "r²SCAN single point (10 atoms, 392 k-points): 39 s on 4 vCPUs (AMD EPYC).", "Together these used 9.8 vCPU-minutes."]}}